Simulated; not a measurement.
{"formula": "C6N3S2F8", "space_group": "P-1", "property": "spin–orbit splittings at the band edges", "method": {"name": "r²SCAN with spin–orbit coupling", "program": "dft", "known_error": "In our tests on 11 semiconductors with no atom heavier than tellurium, r²SCAN's split-off energies were typically 5% under the measured ones (in Carrier and Wei, arXiv:cond-mat/0403409), while its gaps are usually too narrow, and its spin splittings have had only one test against measurement (Sakano et al., arXiv:1205.3005)."}, "notes": ["The bands, and so the gap, were made self-consistent with spin–orbit coupling, with no atom moved.", "The crystal has an inversion, which with time reversal keeps every level twofold, so no band's spins are split.", "Coordinates of k are in the reciprocal axes of the conventional cell."], "caution": "The crystal's structure or ground state is in some doubt; see the notes after the results.", "structure": {"cell": {"a": 5.704, "b": 7.995, "c": 11.453, "alpha": 111.59, "beta": 99.37, "gamma": 91.15}, "sites": [["C", "2i", 0.0542, 0.1297, 0.2114], ["C", "2i", 0.1784, 0.2577, 0.4464], ["C", "2i", 0.219, 0.1094, 0.3187], ["C", "2i", 0.2945, 0.3956, 0.6972], ["C", "2i", 0.3282, 0.2467, 0.5688], ["C", "2i", 0.4262, 0.3566, 0.8098], ["N", "2i", 0.0778, 0.8468, 0.8672], ["N", "2i", 0.3017, 0.2727, 0.8634], ["N", "2i", 0.3435, 0.5909, 0.1525], ["S", "2i", 0.214, 0.6555, 0.0403], ["S", "2i", 0.4609, 0.2278, 0.978], ["F", "2i", 0.0552, 0.7617, 0.5512], ["F", "2i", 0.0601, 0.4003, 0.7008], ["F", "2i", 0.1742, 0.9453, 0.3209], ["F", "2i", 0.2312, 0.4192, 0.4413], ["F", "2i", 0.2692, 0.0853, 0.5735], ["F", "2i", 0.3792, 0.5566, 0.7005], ["F", "2i", 0.4452, 0.1263, 0.3024], ["F", "2i", 0.4403, 0.7424, 0.4399]], "relaxed_in": "r²SCAN+rVV10", "starting_structure": "a measured one from the Crystallography Open Database"}, "values": {"r²SCAN_gap_without_the_coupling_eV": 0.94, "r²SCAN_gap_with_the_coupling_eV": 0.94, "valence_top_at": "zone-boundary point k = (0.5, −0.5, 0)", "conduction_bottom_at": "zone-boundary point k = (0.5, 0.5, −0.5)", "valence_spin_splitting_meV": 0, "valence_spin_splitting_coefficient_α_eV_Å": 0, "conduction_spin_splitting_meV": 0, "conduction_spin_splitting_coefficient_α_eV_Å": 0}, "ground_state": {"method": "r²SCAN+rVV10", "program": "dft", "energy_above_hull_meV_per_atom": 307, "magnetic_order": "none"}, "notes_on_the_results": {"notes": ["Without the coupling, neither edge is a threefold level that lies clear of the other bands, so no split-off energy is given.", "The remaining notes are on the crystal's structure and ground state.", "Its volume ends 7% smaller than in the measured structure from which it began. The calculation leaves out thermal and zero-point expansion.", "In our tests on crystals of molecules, so narrow a gap in r²SCAN+rVV10 was typically 25 to 40% narrower than HSE06's, which may itself be too narrow."]}, "run_times": {"this_property": ["r²SCAN single point, 2 runs (38 atoms): 4 s (24 k-points) and 8 s (84 k-points) on 16 vCPUs (AMD EPYC).", "r²SCAN single point with band energies, 3 runs (38 atoms, 60 k-points): from 20 s (bands at 45 k-points) to 45 s (bands at 154 k-points) on 16 vCPUs (Intel Xeon), summing to 93 s.", "r²SCAN+SOC single point with band energies (38 atoms, 36 k-points, with a search for the band edges over many further k-points): 20 s on 16 vCPUs (AMD EPYC).", "Together these used 33 vCPU-minutes."]}}